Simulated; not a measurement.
{"formula": "ZnBeS2", "space_group": "R3m", "property": "band gap under pressure", "method": {"name": "r²SCAN, from cells of slightly less and more volume with the shape and atoms relaxed, at 0 K", "program": "dft", "known_error": "In our tests of r²SCAN on nine mostly stiff crystals without moments, the gap's dE/d ln V was on average 1.0 eV from the measured one and its dE/dP 7 meV per GPa, though a soft crystal's error per GPa can be many times that."}, "notes": ["The remaining notes are on the crystal's structure and ground state.", "The gap in r²SCAN is typically 20 to 30% too narrow, by our tests."], "values": {"gap_slope_with_pressure_meV_per_GPa": -36.2, "gap_slope_with_log_volume_eV": 3.1, "least_direct_gap_slope_with_log_volume_eV": -4.73, "hydrostatic_bulk_modulus_GPa": 85.9}, "structure": {"cell": {"a": 3.629, "c": 17.867}, "sites": [["Zn", "3a", 0, 0, 0], ["Be", "3a", 0, 0, 0.4994], ["S", "3a", 0, 0, 0.1297], ["S", "3a", 0, 0, 0.6162]], "relaxed_in": "r²SCAN", "starting_structure": "a calculated one from the Materials Project"}, "ground_state": {"method": "r²SCAN", "program": "dft", "energy_above_hull_meV_per_atom": 51, "band_gap_eV": 3.3, "magnetic_order": "none"}, "notes_on_the_results": {"notes": ["With 2% less and more volume (steps of 0.02 in ln V), and the shape and atoms relaxed, the pressure changes by +1.79 and −1.65 GPa, which is a bulk modulus of 85.9 GPa. Each 1% of volume changes a by 0.36% and c by 0.29%.", "The r²SCAN gap changes by −63 meV when squeezed and by +61 meV when stretched, so dE/d ln V is 3.10 eV and dE/dP is −36.2 meV per GPa.", "The least direct gap changes by +94 meV when squeezed and by −95 meV when stretched, so its dE/d ln V is −4.73 eV and its dE/dP is 55.1 meV per GPa."]}, "run_times": {"this_property": ["r²SCAN relaxation in a fixed cell, 5 runs (4 atoms, 500 k-points): from 7 s (1 step) to 14 s (4 steps) on 4 vCPUs (AMD EPYC), summing to 51 s.", "r²SCAN single point with band energies, 3 runs (4 atoms, 196 k-points, bands at 35 k-points): 5 to 7 s each on 4 vCPUs (AMD EPYC), summing to 18 s.", "Together these used 4.6 vCPU-minutes."]}}